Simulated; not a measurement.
{"formula": "Eu2MgIrO6", "space_group": "P2_1/c", "property": "magnetic ground state among collinear orders", "method": {"name": "r²SCAN", "program": "dft", "known_error": "On compounds whose moments are Eu's in our tests, it told rightly whether a magnet has a net moment or is an antiferromagnet in 40 of 65, gave a net moment to 25 of the 51 antiferromagnets, and gave moments to all 6 that have no magnetic order. Its competing phases and elements may have used one too. Put on one zero, their energies agreed within 0.13 meV per atom in nine of ten, but about one magnetic run in fifty ended in another state."}, "notes": ["The moments are spins alone, and a site's is that within a sphere whose radius is about 0.4 of its atom's shortest bond. That holds only a third to three quarters of a 4d or 5d ion's spin.", "A label such as O1 counts that element's sites, in the structure's order.", "The values with spin–orbit coupling rest on a further run, with no atom moved and the spins started along c. All the others leave it out.", "The polarisation is averaged over about 0.1 eV.", "r²SCAN can make the volume of a compound of divalent Eu 5% too small. It also binds trivalent Eu too weakly, by about 0.6 eV for each Eu atom beyond its usual error, in our test against measurement.", "The magnetic orders were compared without spin–orbit coupling, which is strong on Ir, and can change which is lowest.", "r²SCAN can give a metal moments that are too large, or that the real one lacks, and can choose the wrong order."], "caution": "Some of these results are doubtful; see the notes after them.", "structure": {"cell": {"a": 5.463, "b": 5.604, "c": 9.493, "beta": 125.15}, "sites": [["Eu", "4e", 0.2395, 0.049, 0.7491], ["Mg", "2a", 0, 0, 0], ["Ir", "2d", 0.5, 0, 0.5], ["O", "4e", 0.1605, 0.1965, 0.4563], ["O", "4e", 0.2604, 0.7055, 0.4549], ["O", "4e", 0.3402, 0.0242, 0.254]], "relaxed_in": "r²SCAN", "starting_structure": "a calculated one from the Materials Project"}, "values": {"magnetic_order": "ferrimagnetic", "kind_of_order_is_decided_in_this_method": true, "net_moment_μB_per_formula_unit": 11.0, "magnetisation_T": 1.08, "site_moments_μB": {"Eu": 6.21, "Ir": -0.69, "O1": -0.14, "O2": -0.13, "O3": -0.14}, "spin_polarisation_at_fermi_level_percent": 100, "whole_band_gap_of_the_insulating_spin_eV": 3.38, "with_spin_orbit": {"sizes_of_spin_moments_μB": {"Eu": 6.16, "Ir": 0.59}, "net_spin_moment_μB_per_formula_unit": 11.15}, "without_it_on_the_same_k_points": {"sizes_of_spin_moments_μB": {"Eu": 6.21, "Ir": 0.69}, "net_spin_moment_μB_per_formula_unit": 11.0}, "list_of_orders": [{"order": "the ground state's order (spins opposed in none of the Ir–Ir pairs at 5.47 Å, none at 5.51 Å, none of the Eu–Eu pairs at 3.84 Å and all of the Eu–Ir pairs at 3.20 Å)", "energy_meV_per_magnetic_atom": -60}, {"order": "spins opposed in all of the Ir–Ir pairs at 5.47 Å, all at 5.51 Å, none of the Eu–Eu pairs at 3.84 Å and all of the Eu–Ir pairs at 3.20 Å", "energy_meV_per_magnetic_atom": -47}, {"order": "spins opposed in none of the Ir–Ir pairs at 5.47 Å, none at 5.51 Å, half of the Eu–Eu pairs at 3.84 Å and 3/4 of the Eu–Ir pairs at 3.20 Å", "energy_meV_per_magnetic_atom": -42}, {"order": "parallel spins", "energy_meV_per_magnetic_atom": 0}]}, "measured": ["The measured magnetic order of its Ir atoms is antiferromagnetic, by magnetic measurements, on crystals grown from a flux, at low temperature (III et al., Journal of Solid State Chemistry, 2010).", "A real order can be non-collinear, or repeat over a longer distance than any of the few arrangements that are calculated."], "ground_state": {"method": "r²SCAN", "program": "dft", "energy_above_hull_meV_per_atom": 0}, "notes_on_the_results": {"notes": ["By their coarse meshes of k-points, the list's energies can be several meV off.", "Its Eu has a moment of about 6 μB, which marks it as trivalent, or nearly so. The real trivalent ion has no moment in its ground state, since its orbital moment, which is left out here, cancels its spin. r²SCAN also puts its one empty majority-spin 4f level at or just above the Fermi level, which closes any real gap or makes it far too narrow.", "Spins are opposed in all of the Eu–Ir pairs at 3.19 Å and in all at 3.32 Å.", "This is the lowest state found from 19 collinear starts. The list's distances and energies, per Eu or Ir atom, are from rougher runs with fewer k-points, on the structure relaxed from parallel spins. With the two compared states relaxed and with the full k-points, this state lies 67 meV per Eu or Ir atom below parallel spins. The list leaves out further states, from −39 up.", "It is a half-metal, with its gap in the minority spin. r²SCAN puts europium's filled 4f states too high, which often closes a gap, and then makes its magnetic order and spin polarisation unreliable. In that functional the crystal's electrons nearly fill whole bands, so the real one may well be a semiconductor."]}}